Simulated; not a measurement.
{"formula": "C34H28CoN4O10", "space_group": "P-1", "property": "orbital make-up of the electronic states", "method": {"name": "r²SCAN+rVV10, with Löwdin's projections of the states", "program": "our DFT code", "known_error": "In our tests on 61 crystals, our DFT code and VASP agreed within 0.05 eV on a centre and 1 point on a share nine times in ten, but another choice of orbitals often changes a share by 10 to 60% of itself, and typically moves a centre by 0.1 eV, or by 0.3 for an early metal's d and 0.7 for a metal's p."}, "notes": ["Our DFT code projects the states on free atoms' orbitals, made orthogonal by Löwdin's method, and our own script averages over energy, so counts and shares are approximate.", "A shell's centre is the mean energy of the middle 80% of its filled states, over all its element's atoms, and its marks are the means around their 10% and 90% points. Its count includes its share of the bonds, so a formally empty shell has one too.", "Energies are from the valence-band top, and states are counted down to −12 eV. A shell may have gaps between its marks, so its centre is a mean and needn't be a level. Weight in a distant band can pull a mark far out, and the centre too.", "The shares of the highest filled and the lowest empty state are means over any states that are degenerate with them. Those within 0.3 eV can differ, since a flatter band nearby can outweigh that state.", "The rest of the states lies in shells that aren't named, such as most elements' outer s, or in no orbital, as between the atoms. Most metals' empty p shells aren't projected on, so their neighbours' counts and shares take in part of that weight.", "The remaining notes are on the crystal's structure and ground state.", "Without a U, the gap in r²SCAN+rVV10 of a compound with moments on an open d shell can be several times too narrow.", "r²SCAN+rVV10 can choose the wrong magnetic order, or give one to a crystal that really has none."], "caution": "Some of these results are doubtful; see the notes after them.", "structure": {"cell": {"a": 8.815, "b": 9.651, "c": 9.927, "alpha": 93.26, "beta": 115.22, "gamma": 106.4}, "sites": [["N", "2i", 0.0229, 0.152, 0.172], ["N", "2i", 0.3712, 0.8988, 0.6505], ["H", "2i", 0.0105, 0.3159, 0.0474], ["H", "2i", 0.0187, 0.4956, 0.2399], ["H", "2i", 0.0357, 0.0024, 0.3126], ["H", "2i", 0.0521, 0.4031, 0.6187], ["H", "2i", 0.0597, 0.1729, 0.5244], ["H", "2i", 0.135, 0.8553, 0.1849], ["H", "2i", 0.2811, 0.908, 0.1268], ["H", "2i", 0.2381, 0.5435, 0.001], ["H", "2i", 0.2921, 0.958, 0.441], ["H", "2i", 0.3549, 0.7571, 0.3288], ["H", "2i", 0.3535, -0.0045, 0.6955], ["H", "2i", 0.4749, 0.5658, 0.3578], ["H", "2i", 0.4554, 0.8338, 0.8568], ["H", "2i", 0.4759, 0.3738, 0.2362], ["Co", "1a", 0, 0, 0], ["C", "2i", 0.0203, 0.2882, 0.1545], ["C", "2i", 0.0242, 0.3879, 0.2619], ["C", "2i", 0.0238, 0.4396, 0.5116], ["C", "2i", 0.0329, 0.3469, 0.3975], ["C", "2i", 0.0366, 0.1139, 0.3033], ["C", "2i", 0.0455, 0.2076, 0.4189], ["C", "2i", 0.1663, 0.2612, 0.8932], ["C", "2i", 0.3417, 0.8802, 0.5058], ["C", "2i", 0.3367, 0.3848, 0.9371], ["C", "2i", 0.3529, 0.5244, -0.0005], ["C", "2i", 0.3778, 0.7689, 0.4457], ["C", "2i", 0.4441, 0.6726, 0.536], ["C", "2i", 0.4346, 0.8093, 0.7412], ["C", "2i", 0.4808, 0.5566, 0.4685], ["C", "2i", 0.4709, 0.6947, 0.6867], ["C", "2i", 0.4755, 0.2127, 0.8654], ["C", "2i", 0.485, 0.3596, 0.9361], ["O", "2i", 0.0212, 0.2753, 0.8032], ["O", "2i", 0.183, 0.1557, 0.9609], ["O", "2i", 0.2082, 0.9429, 0.1645], ["O", "2i", 0.3378, 0.1425, 0.7424], ["O", "2i", 0.3916, 0.8266, 0.0671]], "relaxed_in": "r²SCAN+rVV10", "starting_structure": "a measured one from the Crystallography Open Database"}, "values": {"filled_shells": {"N 2p": {"electrons_per_atom": 3.1, "centre_eV": -6.13, "lower_mark_eV": -10.0, "upper_mark_eV": -2.7}, "H 1s": {"electrons_per_atom": 0.6, "centre_eV": -7.31, "lower_mark_eV": -10.4, "upper_mark_eV": -4.7}, "Co 3d": {"electrons_per_atom": 7.2, "centre_eV": -1.79, "lower_mark_eV": -5.0, "upper_mark_eV": 0.0}, "C 2p": {"electrons_per_atom": 2.5, "centre_eV": -6.08, "lower_mark_eV": -9.6, "upper_mark_eV": -2.6}, "O 2p": {"electrons_per_atom": 4.8, "centre_eV": -4.47, "lower_mark_eV": -8.4, "upper_mark_eV": -1.9}}, "shares_within_0.3_eV_of_the_valence_band_top_percent": {"Co 3d": 78, "O 2p": 7, "N 2p": 6, "C 2p": 5, "H 1s": 1, "the rest": 3}, "shares_within_0.3_eV_of_the_conduction_band_bottom_percent": {"C 2p": 78, "N 2p": 18, "the rest": 2}, "shares_of_the_highest_filled_state_percent": {"Co 3d": 88, "O 2p": 6, "C 2p": 5, "the rest": 1}, "shares_of_the_lowest_empty_state_percent": {"C 2p": 77, "N 2p": 20, "the rest": 2}, "other_spins_edge_below_the_valence_band_top_eV": 0.25, "other_spins_edge_above_the_conduction_band_bottom_eV": 0.0, "top_and_bottom_have_opposite_spins": false}, "ground_state": {"method": "r²SCAN+rVV10", "program": "our DFT code", "energy_above_hull_meV_per_atom": 194, "magnetic_order": "ferromagnetic", "kind_of_order_is_decided_in_this_method": false}, "notes_on_the_results": {"notes": ["What a shell has below the lowest energy that is counted, as in the 2s bands of N, O and F, is left out, so its count can be short. That limit may run through a band here, so the marks and centres of N 2p and H 1s may depend on it.", "The remaining notes are on the crystal's structure and ground state.", "Its volume ends 5% smaller than in the measured structure from which it began. The calculation leaves out thermal and zero-point expansion.", "The magnetic order is undecided, since the lowest states are too close to rank with confidence. The spins lie 8.8 Å or more apart and hardly couple, so they would be paramagnetic at all but the lowest temperatures."]}, "run_times": {"this_property": ["Our DFT code, r²SCAN+rVV10 single point with density of states (77 atoms, 4×4×4 k-mesh, 336-point k-mesh for the density of states, spin-polarised): 12 min on 16 vCPUs (AMD EPYC)."]}}